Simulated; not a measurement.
{"fragment": "AlCl3", "formula": "AlCl3", "covered_by": "Cl*, 7 in the cell, or 7.5 a nm²", "face": "NiAl(110)", "about": "Part of a network of reactions for the thermal atomic layer deposition of NiAl on itself. The slab was cut from the crystal at rev-vdW-DF2's lattice (a = 2.881 Å), and is 6.2 Å thick, with its lowest 50% of atoms held and Al and Ni outermost. In rev-vdW-DF2 it had the lowest surface energy of 8 endings of 5 low-index faces that aren't polar, each in its smallest cell, at chemical potentials midway between those of the film's equilibria with its two neighbouring solids. In rev-vdW-DF2's tests of this slab with Cl, CO and an adatom, a finer k-mesh than the energies' moved an energy of adsorption by up to 0.02 eV (1.2%), a wider cell (where the site was the same) by 0.01 eV (1.1%), and more held layers by 0.04 eV (2.9%), where the percentages are of those energies' mean size.", "method": "Plane-wave PAW DFT in our DFT code. rev-vdW-DF2 made the structures and vibrations, from starts that learned potentials proposed, and r²SCAN+rVV10, optB88-vdW and RPBE are single points on those structures. optB88-vdW is close kin to rev-vdW-DF2, so their agreement shows little. RPBE has no dispersion, so it binds large fragments too weakly, to the slab and to each other. A star marks what is adsorbed. Energies are electronic, with no zero-point energy unless they say so. PET-MAD ran with D3 dispersion. The slab is Al32Ni32, with its lowest 32 atoms held, in a cell of 0.94 nm² by 25 Å, with a dipole correction. Its k-mesh is 2×2 shifted for structures and 3×3 for energies, which are extrapolated from a Gaussian smearing of 0.2 eV. Each energy had a search for lower electronic states. rev-vdW-DF2's also tested for a magnet, and the other methods have spin only where it found one. In a bond or a structure the slab's atoms are marked (s) and the layer's (l), and z is from the slab's highest atom under the layer alone. Atoms count as bonded within 1.22 times the sum of their covalent radii plus 0.1 Å, and hollows of different stacking aren't told apart. Wavenumbers are with the slab held still, so by the reduced mass the stretch of a bond to one of its atoms is too low, by up to about half where that atom is much the lighter. The layer is held still too, so the stretch of a heavy atom's bond to one of its light atoms can be several times too low. The layer's copies are spectators, and whatever the equation names is added to them. Every structure has that same count, which stay whole on the slab but are arranged anew, and its energy is taken against the layer alone, as its own search arranged it, which needn't be the lowest way. What is added can squeeze the spectators into the rest of a small cell, which can cost more than on a wide face at this coverage. Only a metal atom that is added, bare or in a complex, may bond to spectators, and not if one of its ligands is their like. Any other bond to one counts as another species, and so as another step. Whether such a layer would form, or last at a process's temperature, isn't tested here.", "the_layer_alone_in_rev-vdW-DF2": {"copies_by_their_bonds": {"Cl to 2 Al and 1 Ni": 7}}, "known_errors": ["Against 9 binding energies of H, O and small molecules on Ru, Rh and Ir, derived from measurements, the mean absolute error was 0.33 eV (29% of the mean size) in rev-vdW-DF2, 0.49 (43%) in r²SCAN+rVV10, 0.33 (29%) in optB88-vdW and 0.29 (25%) in RPBE. In rev-vdW-DF2, all of them were too strong. RPBE's error is mostly that of NH₃ and two alkanes, which it binds too weakly or not at all. In rev-vdW-DF2, 7 differences between them of over 0.2 eV (0.61 on average) were 25% off, and 100% had the right sign. So rev-vdW-DF2 missed our pass mark (0.2 eV and 25%, with differences under 50% off and 85% right in sign). Trends between faces are barely tested. No measured case had a halogen, a precursor or a large ligand, or was on Mo or a compound.", "In all 26 whole reactions that were checked against tabulated enthalpies (of metal halides, carbonyls and RuO₄), all four methods put the way from the gaseous precursor to the film too far uphill, by a mean 1.6 to 1.9 eV a molecule (47% to 57% of the mean size). Their spread doesn't show this error, and how it's shared among the steps is unknown.", "That check is of clean faces. Among spectators only two values were checked, water's binding among O on Ru and CO's barrier to burning among O on Rh (with 0.44 of a layer, against the measured 0.5), and the mean absolute error was 0.18 eV (20% of the mean size) in rev-vdW-DF2, 0.33 (37%) in r²SCAN+rVV10, 0.18 (21%) in optB88-vdW and 0.27 (30%) in RPBE. These are too few for a pass.", "A lower arrangement may exist. A fragment that is no step's reactant has seldom had such a start.", "Of 161 random states and tops on covered faces, a search twice as long from another seed found one lower by over 0.1 eV for 29 (18%), by 1.12 eV at most, and only a higher one for 25. It found one for 1 of the 2 that had none.", "In 14 random cases with no spin in the narrower cells, VASP's r²SCAN+rVV10 gave the saddles' heights over their two ends within 0.008 eV of this program's on average (1.0% of their mean size), and 0.04 eV at worst."], "search": "The learned potential PET-MAD relaxed 56 starts, and then 32 changes to the lowest. The starts brought the free molecule down onto the layer or into a hole in it, or took its poses from the clean face, so a lower form may lie behind a barrier. Some were set aside, as it bonded to a spectator (37 starts). Another learned potential relaxed the lowest again. DFT relaxed 5 of the proposed structures.", "reaction": "AlCl3(g) → AlCl3*", "its_energy_eV": {"covered": {"rev-vdW-DF2": -0.5, "r²SCAN+rVV10": -0.63, "optB88-vdW": -0.55, "RPBE": 1.05, "range": "1.68 eV, 246% of their mean size (0.13 eV without RPBE)", "signs": "differ, but only by RPBE's"}, "clean": {"rev-vdW-DF2": -1.69, "r²SCAN+rVV10": -1.83, "optB88-vdW": -1.73, "RPBE": -0.78}}, "rise_from_the_clean_face_eV": {"rev-vdW-DF2": 1.19, "r²SCAN+rVV10": 1.2, "optB88-vdW": 1.19, "RPBE": 1.83, "range": "0.64 eV, 47% of their mean size (0.01 eV without RPBE)", "signs": "agree"}, "in_rev-vdW-DF2": {"bonded": "Al to 1 Ni; Cl to 1 Al", "bonded_on_the_clean_face": "Al to 2 Al and 1 Ni; Cl to 1 Al (×2)", "bonds_to_the_slab_Å": {"Al1–Ni(s)": [2.54], "Cl2–Al(s)": [2.33]}, "own_bonds_Å": {"Al1–Cl2": 2.33, "Al1–Cl3": 2.15, "Al1–Cl4": 2.14}, "bader_charge_e": -0.25, "bader_charges_e": {"Al1": 2.11, "Cl2": -0.82, "Cl3": -0.76, "Cl4": -0.78}, "work_function_eV": {"the_layer_alone": 5.04, "with_it": 6.17}, "to_the_nearest_spectators_Å": ["Cl3–Cl(l) 3.12", "Cl4–Cl(l) 3.18", "Cl4–Cl(l) 3.23"], "structure_Å": "Al1 0.00 0.00 2.37; Cl2 2.32 -0.09 2.49; Cl3 -0.31 1.52 3.86; Cl4 -0.78 -1.71 3.40; Ni(s) -0.13 0.07 -0.17; Al(s) 2.35 0.09 0.17; Cl(l) 1.01 3.36 1.72; Cl(l) 0.64 -3.92 1.61; Cl(l) -2.81 -3.36 1.51"}, "doubts": ["Some of these results are doubtful; see the notes after them."], "notes_on_the_results": {"doubts": ["In rev-vdW-DF2 1 of 5 starts of AlCl3* didn't stay as they were. The lowest of those bonded to a spectator, or changed or pushed off one, 0.57 eV below the given state, which may be short-lived."]}, "run_times": ["a search for a fragment's layers with the learned potential PET-MAD (80 atoms): 1,263 s on 16 vCPUs (AMD EPYC).", "anneals by molecular dynamics, and relaxations with a learned potential, and not DFT (71 atoms): 109 s on one shared H100.", "relaxations with a learned potential, and not DFT, 2 runs (71 to 75 atoms): 2 s each on one shared H100.", "rev-vdW-DF2 relaxation of a slab in our DFT code, 10 runs (71 to 75 atoms): 41 to 200 s each on 16 vCPUs (AMD EPYC, Intel Xeon).", "rev-vdW-DF2 single point on a slab in our DFT code, with a search for lower electronic states, 4 runs (71 to 75 atoms): 23 to 385 s each on 16 vCPUs (AMD EPYC).", "a search for a fragment's poses with the learned potential PET-MAD (68 atoms): 430 s on 16 vCPUs (AMD EPYC).", "a search for a fragment's poses among spectators with the learned potential PET-MAD (75 atoms): 266 s on 16 vCPUs (AMD EPYC).", "r²SCAN+rVV10 single point on a slab in our DFT code, with a search for lower electronic states, 2 runs (71 to 75 atoms): 231 to 305 s each on 16 vCPUs (Intel Xeon).", "optB88-vdW single point on a slab in our DFT code, with a search for lower electronic states, 2 runs (71 to 75 atoms): 79 to 352 s each on 16 vCPUs (Intel Xeon).", "RPBE single point on a slab in our DFT code, with a search for lower electronic states, 2 runs (71 to 75 atoms): 24 to 47 s each on 16 vCPUs (AMD EPYC, Intel Xeon).", "rev-vdW-DF2 force constants of an adsorbate by finite differences in our DFT code (75 atoms): 316 s on 16 vCPUs (Intel Xeon)."]}